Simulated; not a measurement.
{"formula": "Sn2P2S6", "space_group": "Pc", "property": "surface energy and band edges", "of": {"face": "(0 1 0)", "termination": "half a plane of S, with half a plane of S at 0.73 Å and SnP at 1.41 Å beneath it as cut"}, "method": {"name": "r²SCAN on a slab, with HSE06 for the band edges that are marked so", "program": "dft", "known_error": "In our tests on ten faces, ionisation energies were on average 0.4 eV off in HSE06 and 0.8 in r²SCAN, and up to 1.1 and 1.7 too low (MgO), and seven faces' affinities 0.3 and 0.4 eV off on average, and up to 0.9 and 1.2; the surface energy is untested."}, "notes": ["Layers, chains or molecules can stay where the learned potential left them, with forces under the limit, so the outer atoms' moves are unsure.", "The cut isn't flat, but goes round some atoms.", "The cut breaks only long contacts, 6.1 Sn–S (3.20 to 3.29 Å) per nm², for the two new faces together.", "The slab is bare and stoichiometric. A learned potential (PET-OMat) chose its cut and starting positions, from which r²SCAN relaxed it, with its middle held. A reconstruction may have been missed.", "The values leave out spin–orbit coupling.", "The remaining notes are on the crystal's structure and ground state.", "The gap in r²SCAN is typically 20 to 30% too narrow, by our tests."], "caution": "Some of these results are doubtful; see the notes after them.", "values": {"surface_energy_J_per_m2": 0.097, "ionisation_energy_eV": 6.13, "electron_affinity_eV": 3.75, "ionisation_energy_hse06_eV": 6.39, "electron_affinity_hse06_eV": 3.57, "gap_at_face_eV": 2.38, "tensile_surface_stress_averaged_over_directions_N_per_m": -0.1, "outer_atoms_move_out_from_slab_middle_A": {"S": -0.04}}, "structure": {"cell": {"a": 6.601, "b": 7.577, "c": 11.885, "beta": 123.88}, "sites": [["Sn", "2a", 0, 0.1042, 0], ["Sn", "2a", 0.4599, 0.3623, 0.5175], ["P", "2a", 0.08, 0.3628, 0.6414], ["P", "2a", 0.3289, 0.1435, 0.7708], ["S", "2a", 0.101, 0.0527, 0.2494], ["S", "2a", 0.3121, 0.4507, 0.1524], ["S", "2a", 0.4889, 0.0681, 0.6723], ["S", "2a", 0.5569, 0.2309, 0.9612], ["S", "2a", 0.8575, 0.2513, 0.4562], ["S", "2a", 0.905, 0.4525, 0.726]], "relaxed_in": "r²SCAN", "starting_structure": "a measured one from the Crystallography Open Database", "slab": {"atoms": 60, "thickness_A": 22.7, "surface_cell": {"a": 6.6, "b": 9.87, "gamma": 89.9}}}, "ground_state": {"method": "r²SCAN", "program": "dft", "energy_above_hull_meV_per_atom": 0, "magnetic_order": "none"}, "notes_on_the_results": {"notes": ["The face is weakly bound and r²SCAN lacks long-range dispersion forces, so its surface energy may be too low.", "The remaining notes are on the crystal's structure and ground state.", "Its volume ends 8% larger than in the measured structure from which it began, which is beyond the usual error."]}, "run_times": {"this_property": ["The learned potential PET-OMat, first guess at the structure, which DFT may not use (20 atoms): 13 s on 4 vCPUs (AMD EPYC).", "The learned potential PET-OMat, screening and relaxations of candidate slabs, 4 runs (at most 128 atoms): from 2.3 min (1 face) to 6.8 min (13 faces) on 16 vCPUs (AMD EPYC), summing to 14 min.", "r²SCAN relaxation in a fixed cell, 4 runs (cell with vacuum): from 31 s (40 atoms, 6 k-points, 6 steps) to 3.0 min (120 atoms, 4 k-points, 8 steps) on 16 vCPUs (AMD EPYC), summing to 6.0 min.", "r²SCAN single point, 18 runs: from 11 s (40 atoms, 16 k-points) to 4.2 min (60 atoms, 45 k-points, cell with vacuum) on 16 vCPUs (AMD EPYC), summing to 25 min.", "r²SCAN single point, 5 runs: from 17 s (20 atoms, 30 k-points) to 30 s (40 atoms, 4 k-points, cell with vacuum) on 4 vCPUs (AMD EPYC), summing to 1.9 min.", "r²SCAN single point with band energies, 2 runs (cell with vacuum): 90 s (60 atoms, 12 k-points, bands at 17 k-points) and 4.1 min (120 atoms, 4 k-points, bands at 14 k-points) on 16 vCPUs (AMD EPYC).", "r²SCAN single point with band energies, 2 runs (20 atoms, bands at 1 k-point): 13 s (16 k-points) and 17 s (24 k-points) on 4 vCPUs (AMD EPYC).", "HSE06 single point with band energies (20 atoms, 24 k-points, bands at 6 k-points): 40 s on 32 vCPUs (AMD EPYC).", "HSE06 single point, 2 runs (cell with vacuum): 4.1 min (80 atoms, 1 k-point) and 5.7 min (40 atoms, 4 k-points) on 16 vCPUs (AMD EPYC).", "Together these used 17 vCPU-hours.", "These runs were for 6 cuts of its faces together."]}}